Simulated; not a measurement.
{"formula": "Zr3Fe8Ge", "space_group": "R3m", "property": "magnetic ground state among collinear orders", "method": {"name": "r²SCAN", "program": "dft", "known_error": "On metals of V to Ni other than oxides and halides in our tests, it told rightly whether a magnet has a net moment or is an antiferromagnet in 82 of 96, made strong magnets' net moments 14% too large on average, and gave moments to 13 of 22 that have no magnetic order. Its competing phases and elements may have used any of our builds. Put on one zero, their energies agreed within 0.13 meV per atom in nine of ten, but about one magnetic run in fifty ended in another state."}, "notes": ["The moments are spins alone, and a site's is that within a sphere whose radius is about 0.4 of its atom's shortest bond.", "A label such as Zr1 counts that element's sites, in the structure's order.", "Moments that are too large can reverse the polarisation's sign, as they do in iron.", "r²SCAN puts the magnetic metals Cr, Fe and Co too low in energy beside many of their compounds, so one that has been made can seem unstable, most of all where that element is among its competing phases.", "In our tests r²SCAN made most magnetic metals' net moments too large, a few by over half. A weak moment can be several times too large, and even a large one may not be real."], "caution": "Some of these results are doubtful; see the notes after them.", "values": {"magnetic_order": "ferrimagnetic", "kind_of_order_is_decided_in_this_method": true, "net_moment_μB_per_formula_unit": 15.94, "magnetisation_T": 1.08, "site_moments_μB": {"Zr1": -0.68, "Zr2": -0.72, "Zr3": -0.62, "Fe1": 2.57, "Fe2": 2.51, "Fe3": 2.53, "Fe4": 2.53}, "spin_polarisation_at_fermi_level_percent": -21, "list_of_orders": [{"order": "parallel spins on Fe1, Fe2, Fe3 and Fe4 with Zr1, Zr2 and Zr3 opposed", "energy_meV_per_magnetic_atom": 0}, {"order": "spins opposed in all of the Fe1–Fe4 pairs at 2.47 Å, none of the Fe1–Fe3 pairs at 2.47 Å, none of the Fe2–Fe4 pairs at 2.49 Å and none of the Fe2–Fe3 pairs at 2.49 Å", "energy_meV_per_magnetic_atom": 39}, {"order": "spins opposed in none of the Fe1–Fe4 pairs at 2.47 Å, all of the Fe1–Fe3 pairs at 2.47 Å, none of the Fe2–Fe4 pairs at 2.49 Å and none of the Fe2–Fe3 pairs at 2.49 Å", "energy_meV_per_magnetic_atom": 69}]}, "structure": {"cell": {"a": 4.965, "c": 24.267}, "sites": [["Zr", "3a", 0, 0, 0], ["Zr", "3a", 0, 0, 0.1279], ["Zr", "3a", 0, 0, 0.5075], ["Fe", "3a", 0, 0, 0.3151], ["Fe", "3a", 0, 0, 0.8154], ["Fe", "9b", 0.1668, 0.8332, 0.3982], ["Fe", "9b", 0.1674, 0.8326, 0.8989], ["Ge", "3a", 0, 0, 0.6305]], "relaxed_in": "r²SCAN", "starting_structure": "a calculated one from the Alexandria database"}, "ground_state": {"method": "r²SCAN", "program": "dft", "energy_above_hull_meV_per_atom": 115}, "notes_on_the_results": {"notes": ["By their coarse meshes of k-points, the list's energies can be several meV off.", "The polarisation is averaged over about 0.1 eV, and is negative since it favours the minority spin.", "This is the lowest state found from 21 collinear starts. The list's distances and energies, per Fe, are from rougher runs with fewer k-points, on the structure relaxed from parallel spins. With the two compared states relaxed and with the full k-points, the best other state whose large spins aren't parallel lies 33 meV per Fe higher. The best other state turns over less often than the simplest orders do, as with two layers up and two down, or unevenly, as with one spin in four. Against parallel spins, the lowest of the simplest lies at +101 meV per Fe with the full k-points. The list leaves out further states, from +89 up."]}}